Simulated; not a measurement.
{"material": "amorphous Si₀.₇Al₀.₃O₀.₇₄N₀.₇₄ on monolayer MoS₂", "family": "amorphous insulators on monolayer channels", "design": {"channel": "MoS2", "host": "Si", "guest": "Al", "share": 0.3, "nitrogen": 0.5}, "what": "one periodic stack of amorphous Si₀.₇Al₀.₃O₀.₇₄N₀.₇₄ and monolayer MoS₂, with two interfaces", "formula": "Al17Mo12H8N43O43S24Si39", "method": "A stack is periodic, with one perfect trigonal prismatic sheet of 12 formula units between the two faces of a film of the insulator. The film was melted and quenched alone by the learned potential PET-MAD, with every mass set to 25 u, and four hydrogens on each face, which extra anions balance (two H₂O in an oxide). Restraints kept it within 21 Å, the anions apart, and each hydrogen on an anion near its face. That potential, with D3's dispersion, laid the sheet on the film and set the stack's height. Then r²SCAN+rVV10 relaxed its atoms for up to about eight steps at Γ, and r²SCAN at one other k-point lined up the sheet and the film's middle by the potentials at their atoms. The insulator's edges are medians over 6 cells of the glass alone, which PET-MAD quenched and r²SCAN relaxed. They are from PBE0 with 1/ε∞ of exact exchange, in one snapshot of PET-MAD's zero-point and 300 K vibrations. The sheet is cut from the 2H crystal, as r²SCAN+rVV10 relaxes that. Its edges are the free sheet's in HSE06, each moved as spin–orbit coupling moves r²SCAN's. The code is our DFT code, but for the crystal, the spin–orbit shifts and the glass's ε∞, which are VASP's.", "check_against_measurements": {"summary": "This method failed its check, against 20 barriers for holes by photoemission on MoS₂ and WS₂ of one or more layers. A change of insulator was 1.31 eV off (root mean square), where 0.5 was allowed and predicting no change gives 1.28. The values were 1.0 eV off, and the worst, one each of TiO₂ and ZnO, 2.5 eV. Three changes of channel on silica were 0.95 eV off, against 0.57. Six conduction edges by internal photoemission were from 0.4 eV too low to 1.4 eV too high. These figures are from before hydrogen was tethered to the anions in the melt. The channel's gap, which the barrier for electrons subtracts, is unchecked, as are the density, the permittivity and the bonds.", "properties": {}}, "caveats": ["The barriers rest on the dipoles of the film's faces, which the potential and the assumed amount of hydrogen set, and the standard errors leave that out. The potential feels no long-range field, and nothing keeps a film unpolarised. So a stack's barriers are for the film's middle, between faces whose own can differ by 2 eV. An insulator that is grown on a sheet may meet it quite differently, and its screening of the sheet's gap isn't included.", "A stack has a gap if r²SCAN gives it over 0.3 eV at its one k-point. The others are averaged in, and the mean is unsound if they are the majority.", "By our own rule, a cell is partly crystallised if its cations' strongest Bragg peak is over half a perfect crystal's. Glassy ones have 0.15 to 0.4 of it, and some lie between.", "The hybrid's gaps of these glasses can miss those of real films by about 2 eV either way. Silica's is 9.9 eV against a measured 8.9 (Afanas'ev and Stesmans, 2000).", "The quick quench leaves defects in some films, such as molecules of water, or silicon with under four anions."], "against_photoemission": "This very pair wasn't compared. In the check's SiO₂ on monolayer MoS₂, the insulator's conduction edge over the channel's valence edge is 1.41 eV above one group's measured value. In the check's SiO₂ on multilayer MoS₂, the insulator's conduction edge over the channel's valence edge is 0.97 eV above one group's measured value. Nitrogen moves the valence edge, and this design may miss by another amount.", "this_stack": {"electron_barrier_ev": 2.437, "hole_barrier_ev": 1.439, "r2scan_gap_at_one_k_point_ev": 0.245}, "mean_of_all_stacks": {"electron_barrier_ev": 2.565, "hole_barrier_ev": 1.308, "percent_with_a_gap": 75.0}, "partly_crystallised": false, "strongest_bragg_peak_of_the_cations": 0.184, "closest_pair_across_without_hydrogen": {"atoms": "S–Si", "angstrom": 2.34}, "hydrogens_on_no_anion": 0, "oxygens_with_two_or_more_hydrogens": 0, "silicons_with_under_four_anions": 2, "quench_ps": 13.8, "structure_from_learned_potential": {"lattice_angstrom": [[11.0, 0.0, 0.0], [-5.5, 9.526, 0.0], [0.0, 0.0, 26.581]], "sites_fractional": [["Mo", 0.1761, 0.6772, 0.0618], ["S", 0.841, 0.343, 0.0029], ["S", 0.8395, 0.342, 0.1184], ["Mo", 0.3427, 0.0102, 0.0633], ["S", 0.0081, 0.679, 0.0045], ["S", 0.0082, 0.6752, 0.1207], ["Mo", 0.1758, 0.1767, 0.0627], ["S", 0.844, 0.8455, 0.0044], ["S", 0.8402, 0.8431, 0.1211], ["Mo", 0.3432, 0.5102, 0.0607], ["S", 0.0091, 0.1752, 0.0036], ["S", 0.0086, 0.178, 0.1207], ["Mo", 0.5089, 0.8432, 0.0617], ["S", 0.1756, 0.5109, 0.0026], ["S", 0.1778, 0.5103, 0.1191], ["Mo", 0.5086, 0.3434, 0.0617], ["S", 0.1776, 0.0104, 0.0061], ["S", 0.1762, 0.0115, 0.1221], ["Mo", 0.6758, 0.6768, 0.0613], ["S", 0.3416, 0.3417, 0.0032], ["S", 0.3432, 0.3455, 0.1202], ["Mo", 0.8419, 0.0101, 0.0624], ["S", 0.5101, 0.6778, 0.0027], ["S", 0.5087, 0.6762, 0.1196], ["Mo", 0.6732, 0.1745, 0.0613], ["S", 0.3424, 0.8449, 0.0038], ["S", 0.3426, 0.8423, 0.1209], ["Mo", 0.8402, 0.5104, 0.0614], ["S", 0.5067, 0.1754, 0.0035], ["S", 0.5098, 0.1782, 0.1207], ["Mo", 0.0091, 0.8448, 0.0636], ["S", 0.6743, 0.5097, 0.0028], ["S", 0.6748, 0.5106, 0.1202], ["Mo", 0.0092, 0.343, 0.0611], ["S", 0.6754, 0.0091, 0.0033], ["S", 0.6744, 0.0098, 0.1203], ["N", 0.1316, 0.168, 0.3137], ["Si", 0.8691, 0.7334, 0.4645], ["Si", 0.2299, 0.7972, 0.6843], ["Si", 0.5011, 0.4641, 0.3094], ["N", 0.1206, 0.8285, 0.6404], ["O", 0.8991, 0.5337, 0.2795], ["Al", 0.1371, 0.6923, 0.4362], ["O", 0.1651, 0.6385, 0.7018], ["Si", 0.0116, 0.2794, 0.5776], ["Si", 0.7992, 0.314, 0.3977], ["N", 0.4329, 0.4149, 0.7563], ["Si", 0.2392, 0.8298, 0.5978], ["Si", 0.5434, 0.1148, 0.4468], ["O", 0.2893, 0.409, 0.4785], ["O", 0.8919, 0.9045, 0.6475], ["N", 0.7918, 0.176, 0.3667], ["N", 0.934, 0.9116, 0.4505], ["Si", 0.1483, 0.1232, 0.5625], ["N", 0.9024, 0.603, 0.7099], ["O", 0.2719, 0.8585, 0.464], ["Si", 0.8828, 0.3675, 0.6194], ["N", 0.1789, 0.4337, 0.5744], ["O", 0.7399, 0.3922, 0.361], ["O", 0.3747, 0.6204, 0.7484], ["Al", 0.644, 0.3515, 0.8156], ["Si", 0.4362, 0.2763, 0.7312], ["O", 0.6156, 0.8911, 0.677], ["N", 0.7374, 0.0458, 0.8583], ["N", 0.4423, 0.1375, 0.4078], ["N", 0.7321, 0.6587, 0.5051], ["Si", 0.0252, 0.5617, 0.7367], ["O", 0.3177, 0.2322, 0.8548], ["O", 0.1712, 0.7119, 0.5526], ["O", 0.3563, 0.4274, 0.2829], ["O", 0.1038, 0.7516, 0.8969], ["Al", 0.666, 0.6172, 0.5674], ["O", 0.9393, 0.9107, 0.3412], ["Si", 0.9687, 0.8332, 0.6161], ["Si", 0.3793, 0.9194, 0.7897], ["Al", 0.2007, 0.3525, 0.319], ["N", 0.2167, 0.4453, 0.3801], ["O", 0.2772, 0.1417, 0.7351], ["Si", 0.9908, 0.8015, 0.9022], ["Si", 0.6689, 0.9486, 0.8058], ["Al", 0.6193, 0.5922, 0.4475], ["Al", 0.403, 0.7979, 0.4668], ["N", 0.041, 0.9252, 0.5561], ["N", 0.7469, 0.3767, 0.6478], ["O", 0.3983, 0.5068, 0.6605], ["N", 0.556, 0.1008, 0.6756], ["O", 0.0098, 0.7128, 0.4741], ["N", 0.0839, 0.9805, 0.8988], ["O", 0.4504, 0.3661, 0.3606], ["Si", 0.9427, 0.2554, 0.709], ["N", 0.3326, 0.5166, 0.8434], ["O", 0.4772, 0.3008, 0.6709], ["O", 0.7302, 0.929, 0.5149], ["O", 0.5448, 0.9645, 0.4345], ["Al", 0.2254, 0.5859, 0.5359], ["N", 0.4809, 0.6404, 0.4242], ["Si", 0.9794, 0.0271, 0.2967], ["O", 0.8743, 0.0945, 0.2851], ["N", 0.9576, 0.277, 0.6447], ["N", 0.8609, 0.294, 0.5604], ["N", 0.2969, 0.1896, 0.5221], ["O", 0.0026, 0.4056, 0.7392], ["Si", 0.7619, 0.5798, 0.8519], ["Al", 0.4002, 0.4019, 0.8276], ["N", 0.5628, 0.2481, 0.7598], ["Si", 0.8469, 0.847, 0.392], ["Al", 0.3116, 0.4038, 0.6086], ["O", 0.5329, 0.1081, 0.5078], ["Si", 0.0837, 0.4791, 0.3709], ["N", 0.0234, 0.8995, 0.7451], ["N", 0.0128, 0.147, 0.5451], ["O", 0.7075, 0.2445, 0.4472], ["O", 0.5522, 0.2166, 0.5868], ["Si", 0.5459, 0.7214, 0.3663], ["Al", 0.6842, 0.0061, 0.3913], ["N", 0.197, 0.652, 0.2656], ["N", 0.0399, 0.6655, 0.7871], ["Al", 0.1487, 0.8507, 0.5136], ["Al", 0.6759, 0.16, 0.556], ["Si", 0.7471, 0.4076, 0.2991], ["Al", 0.4125, 0.132, 0.5447], ["Si", 0.3917, 0.3622, 0.5059], ["Si", 0.3969, 0.6644, 0.8088], ["N", 0.8076, 0.4547, 0.8445], ["N", 0.7031, 0.8635, 0.3793], ["O", 0.9805, 0.5385, 0.6217], ["O", 0.7524, 0.267, 0.2788], ["Al", 0.7074, 0.8086, 0.6587], ["Al", 0.277, 0.7194, 0.3249], ["Si", 0.9732, 0.0247, 0.7624], ["O", 0.7829, 0.1833, 0.732], ["N", 0.33, 0.7708, 0.8224], ["N", 0.8234, 0.703, 0.8973], ["Si", 0.4454, 0.5445, 0.718], ["O", 0.0105, 0.1616, 0.7278], ["N", 0.5568, 0.0032, 0.78], ["N", 0.1379, 0.6548, 0.3697], ["Si", 0.6958, 0.7531, 0.7737], ["O", 0.011, 0.4275, 0.2132], ["Al", 0.9088, 0.9765, 0.5119], ["Si", 0.5793, 0.2498, 0.6476], ["O", 0.6168, 0.4299, 0.2831], ["Si", 0.4713, 0.2962, 0.4094], ["O", 0.6272, 0.6794, 0.7146], ["Si", 0.6054, 0.859, 0.5553], ["N", 0.2372, 0.6118, 0.4653], ["O", 0.9747, 0.9425, 0.246], ["N", 0.7829, 0.6721, 0.4077], ["O", 0.45, 0.7625, 0.5269], ["O", 0.9595, 0.4227, 0.414], ["Al", 0.1603, 0.7486, 0.8374], ["O", 0.5738, 0.6268, 0.3261], ["O", 0.296, 0.9597, 0.5583], ["O", 0.6279, 0.7496, 0.5937], ["N", 0.3556, 0.8313, 0.6387], ["N", 0.5163, 0.3974, 0.4603], ["N", 0.0242, 0.3857, 0.3121], ["N", 0.2962, 0.908, 0.7326], ["Si", 0.8551, 0.5575, 0.6494], ["Si", 0.3052, 0.519, 0.4345], ["N", 0.5777, 0.7663, 0.8116], ["N", 0.2494, 0.969, 0.8169], ["O", 0.4476, 0.7821, 0.343], ["Si", 0.6195, 0.1371, 0.7365], ["N", 0.6048, 0.9908, 0.5869], ["N", 0.7956, 0.9334, 0.7692], ["O", 0.0745, 0.0892, 0.8122], ["O", 0.4682, 0.4608, 0.559], ["O", 0.2235, 0.2162, 0.6127], ["Si", 0.9321, 0.717, 0.7591], ["Si", 0.5344, 0.9525, 0.6456], ["O", 0.5795, 0.4593, 0.8456], ["Si", 0.2017, 0.9804, 0.7535], ["Si", 0.1902, 0.0754, 0.8478], ["N", 0.7864, 0.6766, 0.7938], ["Si", 0.0316, 0.5096, 0.2654], ["Si", 0.8582, 0.2213, 0.3073], ["N", 0.8151, 0.6596, 0.6131], ["H", 0.2072, 0.1426, 0.3197], ["H", 0.9257, 0.3905, 0.1935], ["H", 0.9888, 0.9912, 0.2146], ["H", 0.2473, 0.6669, 0.2323], ["H", 0.3003, 0.5187, 0.8788], ["H", 0.8064, 0.0339, 0.8796], ["H", 0.0294, 0.027, 0.9108], ["H", 0.7476, 0.1415, 0.8627]]}, "structure_after_r2scan": {"lattice_angstrom": [[11.0, 0.0, 0.0], [-5.5, 9.526, 0.0], [0.0, 0.0, 26.581]], "sites_fractional": [["Mo", 0.1813, 0.739, 0.0554], ["S", 0.846, 0.4046, 0.9969], ["S", 0.8459, 0.4052, 0.1142], ["Mo", 0.3474, 0.071, 0.0578], ["S", 0.0112, 0.743, 0.9983], ["S", 0.0132, 0.737, 0.1145], ["Mo", 0.1806, 0.2392, 0.0581], ["S", 0.8469, 0.9054, 0.9982], ["S", 0.8454, 0.9048, 0.1159], ["Mo", 0.3473, 0.5716, 0.0561], ["S", 0.0145, 0.2378, 0.9981], ["S", 0.0123, 0.2389, 0.1157], ["Mo", 0.5135, 0.9043, 0.0563], ["S", 0.1809, 0.5713, 0.9969], ["S", 0.1814, 0.5732, 0.1141], ["Mo", 0.5132, 0.4042, 0.0573], ["S", 0.1829, 0.0751, 0.0004], ["S", 0.1808, 0.0723, 0.1171], ["Mo", 0.6799, 0.737, 0.0566], ["S", 0.3464, 0.4032, 0.9982], ["S", 0.3477, 0.4068, 0.1161], ["Mo", 0.8466, 0.0716, 0.0569], ["S", 0.5143, 0.7378, 0.9973], ["S", 0.5133, 0.7375, 0.1151], ["Mo", 0.6798, 0.2375, 0.0563], ["S", 0.348, 0.9067, 0.9973], ["S", 0.3463, 0.9019, 0.1153], ["Mo", 0.8439, 0.5709, 0.0557], ["S", 0.5122, 0.2369, 0.9981], ["S", 0.5148, 0.2379, 0.116], ["Mo", 0.0137, 0.9078, 0.0577], ["S", 0.6764, 0.5691, 0.9975], ["S", 0.6802, 0.5712, 0.1156], ["Mo", 0.0137, 0.4056, 0.056], ["S", 0.6805, 0.0712, 0.9977], ["S", 0.6794, 0.0709, 0.1152], ["N", 0.1273, 0.1563, 0.3198], ["Si", 0.8654, 0.7172, 0.4659], ["Si", 0.2289, 0.783, 0.6855], ["Si", 0.5011, 0.4497, 0.3088], ["N", 0.1193, 0.8157, 0.6415], ["O", 0.9058, 0.5261, 0.2792], ["Al", 0.1347, 0.681, 0.4379], ["O", 0.1635, 0.6237, 0.7021], ["Si", 0.0104, 0.2669, 0.5788], ["Si", 0.7909, 0.288, 0.395], ["N", 0.4326, 0.3996, 0.758], ["Si", 0.2377, 0.8167, 0.5992], ["Si", 0.5406, 0.1004, 0.4473], ["O", 0.2846, 0.3926, 0.4775], ["O", 0.8895, 0.8903, 0.6492], ["N", 0.7641, 0.1459, 0.3612], ["N", 0.9325, 0.896, 0.4525], ["Si", 0.1453, 0.1094, 0.564], ["N", 0.9014, 0.5881, 0.7117], ["O", 0.2651, 0.8484, 0.4662], ["Si", 0.8797, 0.3529, 0.6211], ["N", 0.1781, 0.4203, 0.5749], ["O", 0.7459, 0.3809, 0.3593], ["O", 0.3753, 0.606, 0.7499], ["Al", 0.6431, 0.3352, 0.8176], ["Si", 0.4354, 0.2609, 0.7329], ["O", 0.612, 0.8746, 0.6784], ["N", 0.7343, 0.0302, 0.8605], ["N", 0.4381, 0.1217, 0.4077], ["N", 0.729, 0.6372, 0.5064], ["Si", 0.0253, 0.5474, 0.7382], ["O", 0.3166, 0.2135, 0.857], ["O", 0.1696, 0.6989, 0.5536], ["O", 0.3552, 0.4069, 0.2819], ["O", 0.1082, 0.7254, 0.8994], ["Al", 0.6649, 0.6024, 0.5692], ["O", 0.9362, 0.8974, 0.3426], ["Si", 0.9666, 0.8192, 0.6181], ["Si", 0.3799, 0.904, 0.7909], ["Al", 0.2015, 0.3418, 0.3189], ["N", 0.2222, 0.4429, 0.3784], ["O", 0.2765, 0.1262, 0.7373], ["Si", 0.9967, 0.7748, 0.9119], ["Si", 0.6687, 0.9335, 0.8075], ["Al", 0.6172, 0.5728, 0.4491], ["Al", 0.397, 0.7934, 0.4713], ["N", 0.0373, 0.9115, 0.5576], ["N", 0.7438, 0.3624, 0.6494], ["O", 0.4008, 0.494, 0.662], ["N", 0.5547, 0.0859, 0.677], ["O", 0.0056, 0.6963, 0.4759], ["N", 0.0822, 0.9543, 0.9004], ["O", 0.4557, 0.355, 0.3607], ["Si", 0.944, 0.2412, 0.7105], ["N", 0.3302, 0.4992, 0.8444], ["O", 0.4727, 0.2837, 0.6721], ["O", 0.727, 0.9099, 0.5162], ["O", 0.5345, 0.947, 0.4351], ["Al", 0.2283, 0.5758, 0.5377], ["N", 0.482, 0.6178, 0.4241], ["Si", 0.9798, 0.0161, 0.2989], ["O", 0.8755, 0.0823, 0.2831], ["N", 0.9568, 0.263, 0.6459], ["N", 0.859, 0.2803, 0.562], ["N", 0.2926, 0.1746, 0.5231], ["O", 0.0041, 0.3916, 0.7402], ["Si", 0.7637, 0.5609, 0.8547], ["Al", 0.3995, 0.3846, 0.83], ["N", 0.5628, 0.2337, 0.761], ["Si", 0.8448, 0.8358, 0.3941], ["Al", 0.3095, 0.3913, 0.6104], ["O", 0.5307, 0.0958, 0.5084], ["Si", 0.0796, 0.4629, 0.371], ["N", 0.0234, 0.8846, 0.7467], ["N", 0.0106, 0.1339, 0.5459], ["O", 0.7035, 0.2294, 0.4459], ["O", 0.5497, 0.201, 0.5883], ["Si", 0.5514, 0.7046, 0.369], ["Al", 0.6372, 0.9668, 0.3786], ["N", 0.2063, 0.6357, 0.2706], ["N", 0.0417, 0.6514, 0.7883], ["Al", 0.1416, 0.838, 0.5157], ["Al", 0.6741, 0.1464, 0.5573], ["Si", 0.7522, 0.3996, 0.2977], ["Al", 0.4103, 0.1188, 0.546], ["Si", 0.3862, 0.3471, 0.5068], ["Si", 0.3967, 0.6489, 0.8106], ["N", 0.8062, 0.4342, 0.8464], ["N", 0.7022, 0.8518, 0.381], ["O", 0.9775, 0.5237, 0.6231], ["O", 0.7548, 0.2595, 0.2749], ["Al", 0.7056, 0.7937, 0.6612], ["Al", 0.2817, 0.7063, 0.3306], ["Si", 0.9742, 0.0096, 0.7649], ["O", 0.7831, 0.1685, 0.7325], ["N", 0.3317, 0.7564, 0.824], ["N", 0.8285, 0.6819, 0.9012], ["Si", 0.4467, 0.5301, 0.72], ["O", 0.0115, 0.1477, 0.7305], ["N", 0.5577, 0.989, 0.7813], ["N", 0.1324, 0.6387, 0.3719], ["Si", 0.6973, 0.7381, 0.7768], ["O", 0.0184, 0.4259, 0.2118], ["Al", 0.9066, 0.9648, 0.5127], ["Si", 0.5767, 0.2345, 0.6494], ["O", 0.6216, 0.4227, 0.2825], ["Si", 0.4669, 0.2805, 0.4101], ["O", 0.6284, 0.665, 0.7168], ["Si", 0.604, 0.8439, 0.5572], ["N", 0.2406, 0.6035, 0.466], ["O", 0.986, 0.9349, 0.2487], ["N", 0.7795, 0.6594, 0.409], ["O", 0.4461, 0.7479, 0.5293], ["O", 0.9533, 0.387, 0.4119], ["Al", 0.1614, 0.7323, 0.8388], ["O", 0.5664, 0.6133, 0.3243], ["O", 0.2927, 0.9468, 0.5598], ["O", 0.6259, 0.7344, 0.5954], ["N", 0.3544, 0.8178, 0.6394], ["N", 0.5109, 0.3785, 0.4617], ["N", 0.0207, 0.3688, 0.3117], ["N", 0.297, 0.8936, 0.7337], ["Si", 0.8531, 0.5432, 0.6515], ["Si", 0.3061, 0.508, 0.4347], ["N", 0.5775, 0.7513, 0.8134], ["N", 0.2499, 0.9519, 0.8186], ["O", 0.4612, 0.7891, 0.3486], ["Si", 0.6199, 0.1228, 0.7379], ["N", 0.6043, 0.977, 0.5881], ["N", 0.7964, 0.9185, 0.7715], ["O", 0.0731, 0.0704, 0.8155], ["O", 0.4637, 0.4471, 0.5593], ["O", 0.2196, 0.203, 0.614], ["Si", 0.9323, 0.7018, 0.7616], ["Si", 0.5331, 0.9383, 0.6469], ["O", 0.579, 0.4449, 0.8477], ["Si", 0.2014, 0.9647, 0.7554], ["Si", 0.1899, 0.0552, 0.8505], ["N", 0.7878, 0.6619, 0.797], ["Si", 0.0368, 0.4987, 0.266], ["Si", 0.8515, 0.2049, 0.3052], ["N", 0.8138, 0.6458, 0.6148], ["H", 0.1972, 0.1278, 0.3317], ["H", 0.9419, 0.4104, 0.1898], ["H", 0.0014, 0.9829, 0.2171], ["H", 0.2609, 0.6491, 0.2383], ["H", 0.2941, 0.5003, 0.8793], ["H", 0.8034, 0.018, 0.8819], ["H", 0.0145, 0.9906, 0.9069], ["H", 0.7506, 0.1289, 0.8635]]}, "definitions": "The barrier for holes is the channel's valence edge less the insulator's, and that for electrons is the insulator's conduction edge less the channel's. By our own rule, the glass's valence edge passes over one filled level for every 20 anions, which in oxides usually puts it 0.2 to 0.7 eV under the highest, and with nitrogen can put it further. Its conduction edge passes over up to as many empty levels that are spread over fewer than ten atoms.", "run_times": ["r²SCAN and HSE06 on the channel in our DFT code, 2 runs (3 to 12 atoms): 8 to 30 s each on 16 vCPUs (AMD EPYC, Intel Xeon).", "melt, quench and vibrations of the glass with PET-MAD, 6 runs (124 atoms): 2,562 to 3,800 s each on 4 vCPUs (AMD EPYC).", "r²SCAN relaxation of the glass in our DFT code, 6 runs (124 atoms): 82 to 322 s each on 16 vCPUs (AMD EPYC, Intel Xeon).", "levels of the glass in our DFT code, once with HSE06 and twice with dielectric-dependent PBE0, 6 runs (124 atoms): 240 to 288 s each on 16 vCPUs (AMD EPYC).", "melt and quench of the film with PET-MAD, 16 runs (150 atoms): 2,241 to 3,450 s each on 4 vCPUs (AMD EPYC).", "relaxation of the sheet on the film with PET-MAD and D3, 16 runs (186 atoms): 435 to 943 s each on 4 vCPUs (AMD EPYC).", "r²SCAN+rVV10 relaxation of the stack in our DFT code, 16 runs (186 atoms): 49 to 140 s each on 16 vCPUs (AMD EPYC, Intel Xeon)."]}